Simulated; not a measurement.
{"formula": "Cu2GeS3", "space_group": "P31m", "property": "electric field gradients and quadrupole couplings", "method": {"name": "r²SCAN", "program": "dft", "known_error": "In our tests on 74 crystals, 83 quadrupole couplings of various elements lay typically 10% from the measured ones, and within 25% four times in five, though small ones can be far off."}, "notes": ["The gradients are for atoms at rest. Vzz is the tensor's principal value of largest size. A coupling is the size of eQVzz/h, for the isotope's tabulated quadrupole moment Q (Stone, IAEA, INDC(NDS)-0833, 2021). A site's number counts its element's sites in the structure's order."], "caution": "Some of these results are doubtful; see the notes after them.", "values": {"sites": {"Cu1": {"Vzz_1e21_V_per_m2": -7.36, "asymmetry": 0.0, "Vzz_axis": "along c (towards a neighbouring S)", "isotope": "63Cu", "quadrupole_coupling_size_MHz": 39.2, "highest_NQR_line_MHz": 19.6}, "Cu2": {"Vzz_1e21_V_per_m2": -5.83, "asymmetry": 0.55, "Vzz_axis": "at 12° to its shortest bond (to S)", "isotope": "63Cu", "quadrupole_coupling_size_MHz": 31.0, "highest_NQR_line_MHz": 16.3}, "Ge": {"Vzz_1e21_V_per_m2": -6.98, "asymmetry": 0.0, "isotope": "73Ge", "quadrupole_coupling_size_MHz": 33.1, "highest_NQR_line_MHz": 5.52}, "S1": {"Vzz_1e21_V_per_m2": 0.73, "asymmetry": 0.0, "isotope": "33S", "quadrupole_coupling_size_MHz": 1.23, "highest_NQR_line_MHz": 0.615}, "S2": {"Vzz_1e21_V_per_m2": 16.0, "asymmetry": 0.0, "isotope": "33S", "quadrupole_coupling_size_MHz": 26.8, "highest_NQR_line_MHz": 13.4}, "S3": {"Vzz_1e21_V_per_m2": -12.0, "asymmetry": 0.61, "isotope": "33S", "quadrupole_coupling_size_MHz": 20.2, "highest_NQR_line_MHz": 10.7}}}, "structure": {"cell": {"a": 6.454, "c": 6.15}, "sites": [["Cu", "1a", 0, 0, 0], ["Cu", "3c", 0.3291, 0, 0.4751], ["Ge", "2b", "1/3", "2/3", 0.0037], ["S", "1a", 0, 0, 0.3648], ["S", "2b", "1/3", "2/3", 0.3609], ["S", "3c", 0.3343, 0, 0.8456]], "relaxed_in": "r²SCAN", "starting_structure": "a calculated one from the Open Quantum Materials Database"}, "ground_state": {"method": "r²SCAN", "program": "dft", "energy_above_hull_meV_per_atom": 114, "magnetic_order": "none"}, "notes_on_the_results": {"notes": ["By Löwdin's projections, Cu1's d orbitals hold 9.76 electrons, and dxy + dx²−y² − (dxz + dyz)/2 − dz² is −0.03, with z along the axis of Vzz; Cu2's d orbitals hold 9.74 electrons, and dxy + dx²−y² − (dxz + dyz)/2 − dz² is −0.03, with z along the axis of Vzz. These counts move charge from anions to cations, so they compare only between sites with like neighbours, and to about 0.03 electron. A positive imbalance makes Vzz more positive, but uneven p orbitals, which aren't counted, often outweigh it.", "At Ge, S1, S2 and S3, a coarser mesh of k-points may change the gradient by up to a quarter, or by 0.04 × 10²¹ V/m² where it is small.", "The remaining notes are on the crystal's structure and ground state.", "Another structure of this formula, one from the Materials Project in space group Cc, lies 105 meV per atom below the crystal."]}, "run_times": {"this_property": ["r²SCAN single point with electric field gradients (12 atoms, 1,100 k-points): 23 s on 16 vCPUs (AMD EPYC).", "r²SCAN single point with electric field gradients (12 atoms, 8×8×8 k-mesh): 41 s on 4 vCPUs (AMD EPYC).", "r²SCAN single point (12 atoms, 8×8×8 k-mesh): 56 s on 4 vCPUs (AMD EPYC).", "Together these used 13 vCPU-minutes."]}}